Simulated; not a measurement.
{"formula": "InSnP14", "space_group": "Pnma", "property": "electric field gradients and quadrupole couplings", "method": {"name": "r²SCAN", "program": "dft", "known_error": "In our tests on 74 crystals, 83 quadrupole couplings of various elements lay typically 10% from the measured ones, and within 25% four times in five, though small ones can be far off."}, "notes": ["The gradients are for atoms at rest. Vzz is the tensor's principal value of largest size. A coupling is the size of eQVzz/h, for the isotope's tabulated quadrupole moment Q (Stone, IAEA, INDC(NDS)-0833, 2021). A site's number counts its element's sites in the structure's order.", "Spin–orbit coupling is left out, which can move the gradients at and beside In and Sn. In our tests it moved some heavy elements' by next to nothing, and Bi's in Bi₂Se₃ by over half."], "caution": "Some of these results are doubtful; see the notes after them.", "values": {"sites": {"In": {"Vzz_1e21_V_per_m2": -6.64, "asymmetry": 0.7, "Vzz_axis": "at 51° to its shortest bond (to P)", "isotope": "115In", "quadrupole_coupling_size_MHz": 124, "highest_NQR_line_MHz": 19.8}, "Sn": {"Vzz_1e21_V_per_m2": -18.6, "asymmetry": 0.17}, "P1": {"Vzz_1e21_V_per_m2": -5.59, "asymmetry": 0.5}, "P2": {"Vzz_1e21_V_per_m2": -9.32, "asymmetry": 0.33}, "P3": {"Vzz_1e21_V_per_m2": -3.67, "asymmetry": 0.86}, "P4": {"Vzz_1e21_V_per_m2": -9.1, "asymmetry": 0.31}, "P5": {"Vzz_1e21_V_per_m2": -8.84, "asymmetry": 0.31}, "P6": {"Vzz_1e21_V_per_m2": -8.5, "asymmetry": 0.27}, "P7": {"Vzz_1e21_V_per_m2": -8.23, "asymmetry": 0.23}, "P8": {"Vzz_1e21_V_per_m2": 7.05, "asymmetry": 0.76}, "P9": {"Vzz_1e21_V_per_m2": -9.15, "asymmetry": 0.27}}}, "structure": {"cell": {"a": 13.204, "b": 9.806, "c": 11.081}, "sites": [["In", "4c", 0.1816, 0.25, 0.0065], ["Sn", "4c", 0.3368, 0.25, 0.4136], ["P", "4c", 0.0288, 0.25, 0.162], ["P", "4c", 0.0897, 0.25, 0.6098], ["P", "4c", 0.33, 0.25, 0.1651], ["P", "4c", 0.4492, 0.25, 0.7779], ["P", "8d", 0.0288, 0.5772, 0.1501], ["P", "8d", 0.0619, 0.0807, 0.2892], ["P", "8d", 0.0791, 0.5785, 0.5926], ["P", "8d", 0.135, 0.0433, 0.8674], ["P", "8d", 0.1799, 0.0761, 0.6787]], "relaxed_in": "r²SCAN", "starting_structure": "a guess, made by putting other elements into another crystal's structure, and relaxing or resizing it with learned potentials"}, "ground_state": {"method": "r²SCAN", "program": "dft", "energy_above_hull_meV_per_atom": 36, "magnetic_order": "none"}, "notes_on_the_results": {"notes": ["By Löwdin's projections, In's p orbital along the axis of Vzz holds 0.59 electrons, and the two across it 0.52 each on average. These counts move charge from anions to cations, so they compare only between sites with like neighbours, and to about 0.03 electron. In our tests an imbalance of under 0.2 electron followed the gradient poorly.", "At Sn, P1, P2, P3, P4, P5, P6, P7, P8 and P9, a coarser mesh of k-points may change the gradient by up to a quarter, or by 0.04 × 10²¹ V/m² where it is small.", "Where the asymmetry is near 1, Vzz's sign and axis say little.", "The remaining notes are on the crystal's structure and ground state.", "The ground state's Fermi level lies about 0.4 eV above a gap of about 1.3 eV, with 4 electrons between them for every 64 atoms."]}, "run_times": {"this_property": ["r²SCAN single point with electric field gradients, 2 runs (64 atoms): 47 s (72 k-points) and 52 s (54 k-points) on 16 vCPUs (AMD EPYC).", "r²SCAN single point (64 atoms, 72 k-points): 86 s on 16 vCPUs (AMD EPYC).", "Together these used 49 vCPU-minutes."]}}